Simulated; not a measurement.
{"formula": "Cs3PaPu2Te6", "space_group": "C2/m", "property": "band gap", "method": {"name": "HSE06, without phonons or spin–orbit coupling", "program": "dft", "known_error": "We have no test on such magnets, and in our tests on four magnetic dioxides of actinides HSE06 missed the measured gap by 0.3 eV on average."}, "notes": ["The least direct gap is taken within one spin.", "HSE06 with spin–orbit coupling isn't set up here for magnets.", "Spin–orbit coupling, which is left out, splits a partly filled f shell, and may change this gap markedly.", "Coordinates of k are in the reciprocal axes of the conventional cell.", "The remaining notes are on the crystal's structure and ground state.", "Few compounds of Pa have been made, so a missing competing phase is likelier than usual.", "A partly filled 5f shell has several states in r²SCAN, and a calculation can end in one that is up to 0.1 eV per atom above the lowest, with another gap and another ranking of the magnetic orders. In our tests, r²SCAN's volumes for metals with moments on uranium, plutonium or americium ran from 6% too small to 15% too large.", "r²SCAN+rVV10 can give a metal moments that are too large, or that the real one lacks, and can choose the wrong order."], "caution": "Some of these results are doubtful; see the notes after them.", "structure": {"cell": {"a": 7.997, "b": 13.879, "c": 9.239, "beta": 106.85}, "sites": [["Cs", "2a", 0, 0, 0], ["Cs", "4g", 0, 0.3304, 0], ["Pa", "2d", 0, 0.5, 0.5], ["Pu", "4h", 0, 0.1667, 0.5], ["Te", "4i", 0.2397, 0, 0.6952], ["Te", "8j", 0.2272, 0.3374, 0.6942]], "relaxed_in": "r²SCAN+rVV10", "starting_structure": "a calculated one from the Alexandria database"}, "values": {"band_gap_eV": 0.39, "gap_type": "indirect", "valence_top_at": "Γ", "conduction_bottom_at": "zone-boundary point k = (0.5, 0.5, −0.5)", "least_direct_gap_eV": 0.44, "least_direct_gap_at": "zone-boundary point k = (0, 1, 0)", "band_gap_with_spin_orbit_eV": null}, "ground_state": {"method": "r²SCAN+rVV10", "program": "dft", "energy_above_hull_meV_per_atom": 0, "band_gap_eV": 0.0, "band_gap_with_spin_orbit_eV": 0.0, "magnetic_order": "ferromagnetic", "kind_of_order_is_decided_in_this_method": false}, "notes_on_the_results": {"notes": ["Both edges belong to the majority spin.", "HSE06's state is the lower of two that were found with the d or f orbitals filled differently, by 11 meV per atom.", "The remaining notes are on the crystal's structure and ground state.", "The ground state's moments on protactinium and plutonium are the spins alone, without the orbital moments that spin–orbit coupling brings. The real moments on protactinium and plutonium, and their order, may be quite different, and in many such metals they vanish.", "The magnetic order is undecided, since the states that were compared may fill their orbitals differently.", "The ground state's Fermi level lies less than 0.1 eV above a gap of about 0.4 eV, with 1 electron between them for every 12 atoms. DFT can miss strong correlation in the 5f bands of protactinium and plutonium, so the real states at the Fermi level may be quite different."]}, "run_times": {"this_property": ["HSE06 single point with band energies, 3 runs (12 atoms, 36 k-points, spin-polarised): from 32 min to 57 min (both of those: bands at 10 k-points) on 32 vCPUs (Intel Xeon), summing to 2.4 h.", "PBEsol+U single point, 2 runs (12 atoms, 8 k-points, spin-polarised): 30 s to 8.7 min each on 4 vCPUs (Intel Xeon).", "PBEsol+U search for the lowest filling of the orbitals (12 atoms, 8 k-points, spin-polarised, light settings): 14 min on 4 vCPUs (Intel Xeon).", "Together these used 78 vCPU-hours."]}}